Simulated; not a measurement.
{"formula": "RbOsHBr6", "space_group": "P1", "property": "magnetic ground state among collinear orders", "method": {"name": "r²SCAN+rVV10", "program": "dft", "known_error": "On insulators without a U in our tests, it told rightly whether a magnet has a net moment or is an antiferromagnet in 124 of 135, missed measured ordered moments by 0.4 μB on average, and gave an order to 9 of 22 that really have none. Its competing phases and elements may have used any of our builds. Put on one zero, their energies agreed within 0.13 meV per atom in nine of ten, but about one magnetic run in fifty ended in another state."}, "notes": ["The moments are spins alone, and a site's is that within a sphere whose radius is about 0.4 of its atom's shortest bond. That holds only a third to three quarters of a 4d or 5d ion's spin.", "A label such as Br6 counts that element's sites, in the structure's order.", "The values with spin–orbit coupling rest on a further run, with no atom moved and the spins started along c. All the others leave it out.", "Without a U, the gap in r²SCAN+rVV10 of a compound with moments on an open d shell can be several times too narrow.", "The magnetic orders were compared without spin–orbit coupling, which is strong on Os, and can change which is lowest."], "caution": "Some of these results are doubtful; see the notes after them.", "values": {"magnetic_order": "antiferromagnetic", "kind_of_order_is_decided_in_this_method": true, "net_moment_μB_per_formula_unit": 0.0, "site_moments_μB": {"Os": [1.2, -1.2], "Br6": [0.09, -0.09], "Br3": [0.03, -0.03], "Br1": [0.08, -0.08]}, "with_spin_orbit": {"sizes_of_spin_moments_μB": {"Os": 1.1}}, "without_it_on_the_same_k_points": {"sizes_of_spin_moments_μB": {"Os": 1.2}}, "list_of_orders": [{"order": "the ground state's order (spins opposed in all of the Os–Os pairs at 6.36 Å, none at 6.89 Å and all at 7.26 Å)", "energy_meV_per_magnetic_atom": -12.7}, {"order": "spins opposed in none of the Os–Os pairs at 6.36 Å, all at 6.89 Å and all at 7.26 Å", "energy_meV_per_magnetic_atom": -12.0}, {"order": "spins opposed in none of the Os–Os pairs at 6.36 Å, none at 6.89 Å and all at 7.26 Å", "energy_meV_per_magnetic_atom": -7.6}, {"order": "spins opposed in all of the Os–Os pairs at 6.36 Å, none at 6.89 Å and none at 7.26 Å", "energy_meV_per_magnetic_atom": -5.4}, {"order": "parallel spins", "energy_meV_per_magnetic_atom": 0}]}, "structure": {"cell": {"a": 6.893, "b": 6.356, "c": 7.263, "alpha": 91.02, "beta": 105.78, "gamma": 115.79}, "sites": [["Rb", "1a", 0, 0, 0], ["Os", "1a", 0.7834, 0.2413, 0.4527], ["H", "1a", 0.7716, 0.7298, 0.4471], ["Br", "1a", 0.013, 0.4936, 0.2615], ["Br", "1a", 0.0099, 0.0152, 0.4997], ["Br", "1a", 0.0587, 0.5152, 0.7585], ["Br", "1a", 0.5156, -0.0367, 0.1452], ["Br", "1a", 0.5567, 0.4662, 0.4071], ["Br", "1a", 0.5487, -0.012, 0.6368]], "relaxed_in": "r²SCAN+rVV10", "starting_structure": "a calculated one from the Alexandria database"}, "ground_state": {"method": "r²SCAN+rVV10", "program": "dft", "energy_above_hull_meV_per_atom": 55}, "notes_on_the_results": {"notes": ["By their coarse meshes of k-points, the list's energies can be several meV off.", "The crystal's relaxation moved far from the starting structure.", "Spins are opposed in all of the Os–Os pairs at 6.36 Å and in none at 6.89 Å. The spins form alternating (0 1 −1) layers, 4.8 Å apart. With its spins parallel, the net moment is 2.00 μB per formula unit, which counts the spin outside the spheres too.", "This is the lowest state found from 13 collinear starts. The list's distances and energies, per Os, are from rougher runs with fewer k-points, on the structure relaxed from parallel spins. With the full k-points, and relaxed only where that promised a gain, this state lies 12.3 meV per Os below parallel spins. Relaxing this order promised next to no gain, so its structure is the one to which the parallel start relaxed. The list leaves out further states, from −4.6 up.", "By the formula's charges, its Os has four 5d electrons, and in an octahedron spin–orbit coupling usually leaves such an ion with no moment (J = 0). So the real crystal may well have no moments on Os, and no order of them. In our tests K₂OsBr₆ and Ba₂YIrO₆ kept their moments even with the coupling, though both are really non-magnetic (Warzanowski et al., doi:10.1103/PhysRevB.108.125120, 2023; and Hammerath et al., arXiv:1707.06027, 2017)."]}}